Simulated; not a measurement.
{"formula": "BaGe2P2", "space_group": "P4_2mc", "property": "surface energy and band edges", "of": {"face": "(1 0 1)", "terminations": ["2 Ge, with Ge at 0.47 Å and BaP2 at 0.78 Å beneath it as cut", "Ba2Ge, with BaP4 at 0.17 Å beneath it as cut"]}, "method": {"name": "r²SCAN on a slab, with HSE06 for the band edges that are marked so", "program": "dft", "known_error": "In our tests on ten faces, ionisation energies were on average 0.4 eV off in HSE06 and 0.8 in r²SCAN, and up to 1.1 and 1.7 too low (MgO), and seven faces' affinities 0.3 and 0.4 eV off on average, and up to 0.9 and 1.2; the surface energy is untested."}, "notes": ["The band edges are the crystal's own, and leave out the face's states in the gap, which either side may hold.", "The cut breaks 9.1 Ba–P (3.34 to 3.43 Å), 2.3 Ge–P (2.32 Å) and 1.1 Ge–Ge (2.47 Å) bonds per nm², for the two new faces together.", "The slab's two sides differ, so its energy and stress are their means, and any pair of numbers is in the order of the terminations.", "The slab is bare and stoichiometric. A learned potential (PET-OMat) chose its cut and starting positions, from which r²SCAN relaxed it, with its middle held. A reconstruction may have been missed."], "caution": "Some of these results are doubtful; see the notes after them.", "structure": {"cell": {"a": 7.66, "c": 8.54}, "sites": [["Ba", "2a", 0, 0, 0], ["Ba", "2c", 0, 0.5, 0.0287], ["Ge", "4e", 0.1666, 0.5, 0.6174], ["Ge", "4e", 0.3321, 0.5, 0.369], ["P", "8f", 0.2349, 0.2503, 0.7588]], "relaxed_in": "r²SCAN", "starting_structure": "a measured one from the Crystallography Open Database", "slab": {"atoms": 60, "thickness_A": 17.1, "surface_cell": {"a": 7.66, "b": 11.47, "gamma": 90.0}}}, "values": {"mean_surface_energy_J_per_m2": 0.71, "ionisation_energy_eV": [4.43, 3.55], "electron_affinity_eV": [3.56, 2.68], "ionisation_energy_hse06_eV": [4.61, 3.79], "electron_affinity_hse06_eV": [3.36, 2.54], "empty_surface_states_below_conduction_bottom_eV": 0.46, "mean_tensile_surface_stress_averaged_over_directions_N_per_m": 0.3, "outer_atoms_move_out_from_slab_middle_A": [{"Ge": -0.47}, {"Ba": {"least": -0.29, "greatest": -0.01}, "Ge": -0.44}]}, "ground_state": {"method": "r²SCAN", "program": "dft", "energy_above_hull_meV_per_atom": 0, "magnetic_order": "none"}, "notes_on_the_results": {"notes": ["Another cut of this face, which the learned potential puts about as low or lower, wasn't calculated to the end or failed a check.", "The remaining notes are on the crystal's structure and ground state.", "At its size, the gap in r²SCAN is typically 20 to 40% too narrow, by our tests, and can be under half the real one."]}, "run_times": {"this_property": ["The learned potential PET-OMat, first guess at the structure, which DFT may not use (20 atoms): 7 s on 4 vCPUs (Intel Xeon).", "The learned potential PET-OMat, screening and relaxations of candidate slabs, 3 runs (at most 128 atoms): from 75 s (1 face) to 6.1 min (13 faces) on 16 vCPUs (AMD EPYC), summing to 9.4 min.", "r²SCAN single point, 26 runs: from 19 s (40 atoms, 9 k-points, cell with vacuum) to 6.5 min (120 atoms, 32 k-points, cell with vacuum) on 16 vCPUs (AMD EPYC), summing to 53 min.", "r²SCAN single point, 5 runs: from 23 s (20 atoms, 4×4×4 k-mesh) to 3.2 min (40 atoms, 12 k-points, cell with vacuum) on 4 vCPUs, summing to 7.4 min.", "r²SCAN relaxation in a fixed cell, 2 runs (40 atoms, cell with vacuum): 96 s (9 k-points, 7 steps) and 2.1 min (6 k-points, 6 steps) on 4 vCPUs (Intel Xeon 6975P-C).", "r²SCAN relaxation in a fixed cell, 9 runs (cell with vacuum): from 60 s (60 atoms, 9 k-points, 7 steps) to 6.2 min (120 atoms, 15 k-points, 7 steps) on 16 vCPUs (AMD EPYC), summing to 27 min.", "r²SCAN single point with band energies, 4 runs (cell with vacuum): from 2.4 min (60 atoms, 12 k-points, bands at 14 k-points) to 6.7 min (120 atoms, 6 k-points, bands at 14 k-points) on 16 vCPUs, summing to 19 min.", "r²SCAN single point with band energies, 2 runs (20 atoms, bands at 1 k-point): 20 s (32 k-points) and 26 s (54 k-points) on 4 vCPUs (AMD EPYC).", "HSE06 single point with band energies (20 atoms, 32 k-points, bands at 2 k-points): 29 s on 32 vCPUs (AMD EPYC).", "HSE06 single point, 2 runs (40 atoms, cell with vacuum): 21 min (9 k-points) and 33 min (6 k-points) on 16 vCPUs (AMD EPYC).", "HSE06 single point, 2 runs (80 atoms, cell with vacuum): 72 min (3 k-points) and 1.9 h (6 k-points) on 32 vCPUs (Intel Xeon).", "Together these used 145 vCPU-hours.", "These runs were for 5 cuts of its faces together."]}}